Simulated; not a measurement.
{"formula": "Nb3Te4", "space_group": "C2/m", "property": "magnetic ground state among collinear orders", "method": {"name": "r²SCAN", "program": "dft", "known_error": "On metals with no moment on V to Ni or in an f shell in our tests, it told rightly whether a magnet has a net moment or is an antiferromagnet in 4 of 7, gave moments to 7 of 18 that have no magnetic order, and made weak magnets' moments several times too large. Its competing phases and elements may have used one too. Put on one zero, their energies agreed within 0.13 meV per atom in nine of ten, but about one magnetic run in fifty ended in another state."}, "notes": ["The moments are spins alone, and a site's is that within a sphere whose radius is about 0.4 of its atom's shortest bond.", "A label such as Nb1 counts that element's sites, in the structure's order.", "The values with spin–orbit coupling rest on a further run, with no atom moved and the spins started along c. All the others leave it out.", "r²SCAN can give a metal moments that are too large, or that the real one lacks, and can choose the wrong order."], "caution": "Some of these results are doubtful; see the notes after them.", "values": {"magnetic_order": "antiferromagnetic", "kind_of_order_is_decided_in_this_method": true, "net_moment_μB_per_formula_unit": 0.0, "site_moments_μB": {"Nb1": [1.17, -1.17], "Nb2": [0.05, -0.05, 0.0], "Te2": [0.03, -0.03, 0.0]}, "with_spin_orbit": {"sizes_of_spin_moments_μB": {"Nb": {"from": 0.01, "to": 1.17}}}, "without_it_on_the_same_k_points": {"sizes_of_spin_moments_μB": {"Nb": {"from": 0.01, "to": 1.17}}}, "list_of_orders": [{"order": "the ground state's order (spins opposed in half of the Nb1–Nb1 pairs at 3.73 Å, all at 6.87 Å and 3/4 at 7.75 Å)", "energy_meV_per_magnetic_atom": -42}, {"order": "spins opposed in all of the Nb1–Nb1 pairs at 3.73 Å, none at 6.87 Å and half at 7.75 Å", "energy_meV_per_magnetic_atom": -40}, {"order": "spins opposed in all of the Nb1–Nb1 pairs at 3.73 Å, all at 6.87 Å and half at 7.75 Å", "energy_meV_per_magnetic_atom": -37}, {"order": "spins opposed in half of the Nb1–Nb1 pairs at 3.73 Å, none at 6.87 Å and 3/4 at 7.75 Å", "energy_meV_per_magnetic_atom": -36}, {"order": "parallel spins", "energy_meV_per_magnetic_atom": 0}]}, "structure": {"cell": {"a": 15.054, "b": 3.724, "c": 6.865, "beta": 115.15}, "sites": [["Nb", "2a", 0, 0, 0], ["Nb", "4i", 0.2549, 0, 0.3324], ["Te", "4i", 0.1019, 0, 0.4511], ["Te", "4i", 0.3589, 0, 0.0225]], "relaxed_in": "r²SCAN", "starting_structure": "a guess, made by putting other elements into a known structure and scaling its cell"}, "ground_state": {"method": "r²SCAN", "program": "dft", "energy_above_hull_meV_per_atom": 56}, "notes_on_the_results": {"notes": ["By their coarse meshes of k-points, the list's energies can be several meV off.", "The crystal lies 56 meV per atom above another structure of this formula, a measured one (COD 2310663) in space group P6_3/m.", "Spins are opposed in half of the Nb1–Nb1 pairs at 3.72 Å.", "This is the lowest state found from 11 collinear starts. The list's distances and energies, per magnetic atom, are from rougher runs with fewer k-points, on the structure relaxed from parallel spins. With the two compared states relaxed and with the full k-points, this state lies 46 meV per magnetic atom below parallel spins. The list leaves out further states, from −33 up. The atoms that count as magnetic here are 1/3 of the Nb.", "By our own fit to the orders' energies, the Nb1–Nb1 pairs at 3.73 Å favour opposed spins, yet this order has half of them parallel. So a non-collinear order, which this search leaves out, is likely to be lower on the undistorted crystal, although this order's distortion can make up for that.", "In its magnetic order, a distortion shifts atoms by up to 0.05 Å, which is averaged out in the structure that is given.", "The ground state's bands, in r²SCAN, touch or overlap only slightly, and that functional can close a real gap."]}}